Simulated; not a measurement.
{"formula": "PdS2", "space_group": "Pbca", "property": "the gap and the moments in a hybrid functional", "method": {"name": "a hybrid functional, starting from the crystal as relaxed in r²SCAN", "program": "dft", "settings": {"hybrid": "B3LYP"}, "run_in": "B3LYP", "as_run": ["The DFT code calculated the crystal as relaxed in r²SCAN, with no atom moved, in B3LYP, which has 20% exact exchange at every range, with parameters fitted to molecules."], "in_general": "Bands and any moments are made self-consistent in the hybrid from the ground state's magnetic order, with atoms held and without spin–orbit coupling. The less a crystal screens, the more exact exchange it needs. In our tests against 125 nonmagnetic solids' measured gaps, HSE06 was mostly nearer where PBE0 gave under 5 eV, which averaged 0.5 too wide. PBE0 was nearer above. Beyond 6.5 eV both fell short. The DFT code gives the levels and the moments, and our own scripts find the band edges among them."}, "notes": ["The DFT code calculated the crystal as relaxed in r²SCAN, with no atom moved, in B3LYP, which has 20% exact exchange at every range, with parameters fitted to molecules."], "structure": {"cell": {"a": 5.48, "b": 5.568, "c": 7.89}, "sites": [["Pd", "4a", 0, 0, 0], ["S", "8c", 0.1048, 0.1106, 0.4213]], "relaxed_in": "r²SCAN", "starting_structure": "a measured one from the Crystallography Open Database"}, "values": {"band_gap_by_B3LYP_in_eV": 1.56}, "notes_on_the_results": {"notes": ["Band gap (B3LYP): 1.56 eV, indirect, from Γ to a point near k = (0.4, 0.46, 0). The least direct gap is 2.38 eV, at a point near k = (0.27, 0.01, 0). r²SCAN's own gap is 0.37 eV, and its least direct gap is 1.20 eV. Here k is in the reciprocal axes of the conventional cell."]}, "run_times": {"this_calculation": ["B3LYP single point (12 atoms, 64 k-points): 48 s on 16 vCPUs (AMD EPYC).", "B3LYP single point with band energies (12 atoms, 64 k-points, bands at 5 k-points): 63 s on 16 vCPUs (AMD EPYC).", "Together these used 30 vCPU-minutes."]}}